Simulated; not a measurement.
{"formula": "K2B12H12", "space_group": "Fm-3", "property": "lattice thermal conductivity", "of": {"temperature_K": 600}, "method": {"name": "the phonons' Boltzmann equation with three-phonon, four-phonon and isotope scattering, and wave-like tunnelling between branches, on forces from r²SCAN", "program": "The DFT code, and phono3py 4.13, with our own scripts for the force constants, the four-phonon rates and the isotopes' scattering", "known_error": "In our test of r²SCAN near 300 K on 7 crystals with such strongly damped phonons, it was typically a factor of 1.4 from the measured value, and mostly too low. None of those was a metal or a magnet, or held hydrogen. Our first tests had four-phonon rates from the quartic constants alone. With this record's method, on r²SCAN's or r²SCAN+rVV10's forces from the DFT code, 68 crystals' conductivities near 300 K lay a median of 12% above their measured values, and missed them by a factor of 1.3 on average. Most of those have no molecular ion."}, "notes": ["The conductivity is a mean over directions, for the perfect lattice as it is at 0 K, whether or not that survives to this temperature.", "The force constants were fitted to the forces in 46 randomly displaced supercells, with Born charges found by perturbation theory with r²SCAN.", "The strongest bonds set the cubic forces' share, which says little of a loosely held atom.", "The carriers' medians are weighted by the heat that each mode carries, and that of the free path needn't be the product of the other two. These medians follow whichever modes still carry the heat, so more scattering can raise them.", "Branches are counted from the lowest at each wavevector.", "The phonons' mesh has 343 wavevectors, and a listed mode's share of the heat is that of all its equivalent wavevectors together. The modes nearest Γ also stand for the longer waves that the mesh misses, so their shares, and those of the lowest frequencies, depend on the mesh. The four-phonon rates are sampled at random, so the lifetime and share of a mode that is scattered mostly that way can be far off.", "Tunnelling between branches is in the conductivity, and is left out of the shares of the heat and of the medians.", "The grains' walls are taken to scatter every phonon.", "Hydrogen's zero-point motion is large, and its effect on the force constants is left out. In our test, r²SCAN gave LiH 1.5 times its measured conductivity, and NaH 3 times a pressed pellet's.", "Wavevectors q are in the reciprocal axes of the conventional cell.", "The remaining notes are on the crystal's structure and ground state.", "The gap in r²SCAN is typically 20 to 30% too narrow, by our tests."], "caution": "Some of these results are doubtful; see the notes after them.", "structure": {"cell": {"a": 10.551}, "sites": [["K", "8c", 0.25, 0.25, 0.25], ["B", "48h", 0, 0.0837, 0.1363], ["H", "48h", 0, 0.1414, 0.2339]], "relaxed_in": "r²SCAN", "starting_structure": "a measured one from the Crystallography Open Database"}, "values": {"conductivity_W_per_m_K": 0.48, "isotopically_pure_conductivity_W_per_m_K": 0.49, "conductivity_in_100_nm_grains_W_per_m_K": 0.47, "frequency_below_which_heat_is_carried_in_100_nm_grains_cm-1": {"50%": 46, "90%": 97}, "percent_of_heat_by_the_lowest_three_branches_in_100_nm_grains": 84, "lattice_thermal_diffusivity_mm2_per_s": 0.2, "isochoric_heat_capacity_MJ_per_m3_K": 2.46, "heat_carriers": {"median_free_path_nm": 2.6, "median_speed_km_per_s": 2.2, "median_lifetime_ps": 0.94, "percent_of_heat_capacity_that_carries_half_the_heat": 0.79}, "frequency_below_which_heat_is_carried_cm-1": {"50%": 45, "90%": 96}, "percent_of_heat_by_frequency_cm-1": {"0 to 20": 13, "20 to 40": 30, "40 to 60": 25, "60 to 80": 16, "80 to 100": 7, "100 to 120": 3, "over 120": 5}, "percent_of_heat_by_branch": {"1": 24, "2": 27, "3": 34, "4": 1, "5": 2, "6": 2, "7 to 78": 9}, "modes_that_carry_the_most_heat": [{"branch": 3, "at": "q = (1/7, 1/7, 1/7)", "equivalent_wavevectors": 8, "frequency_cm-1": 32, "speed_km_per_s": 4.1, "lifetime_ps": 2.1, "percent_of_heat": 9.0}, {"branch": 3, "at": "q = (2/7, 0, 0)", "equivalent_wavevectors": 6, "frequency_cm-1": 38, "speed_km_per_s": 4.1, "lifetime_ps": 2.3, "percent_of_heat": 6.9}, {"branch": 3, "at": "q = (3/7, 1/7, 1/7)", "equivalent_wavevectors": 24, "frequency_cm-1": 61, "speed_km_per_s": 3.6, "lifetime_ps": 0.74, "percent_of_heat": 5.3}, {"branch": 1, "at": "q = (1/7, 1/7, 1/7)", "equivalent_wavevectors": 8, "frequency_cm-1": 18, "speed_km_per_s": 2.2, "lifetime_ps": 3.8, "percent_of_heat": 4.9}, {"branch": 2, "at": "q = (1/7, 1/7, 1/7)", "equivalent_wavevectors": 8, "frequency_cm-1": 18, "speed_km_per_s": 2.2, "lifetime_ps": 3.8, "percent_of_heat": 4.9}, {"branch": 3, "at": "q = (2/7, 2/7, 0)", "equivalent_wavevectors": 12, "frequency_cm-1": 52, "speed_km_per_s": 3.7, "lifetime_ps": 1.1, "percent_of_heat": 4.8}, {"branch": 2, "at": "q = (3/7, 1/7, 1/7)", "equivalent_wavevectors": 24, "frequency_cm-1": 34, "speed_km_per_s": 2.4, "lifetime_ps": 1.1, "percent_of_heat": 3.5}, {"branch": 2, "at": "q = (2/7, 2/7, 0)", "equivalent_wavevectors": 12, "frequency_cm-1": 30, "speed_km_per_s": 2.3, "lifetime_ps": 2.1, "percent_of_heat": 3.4}], "heat_capacity_weighted_anharmonic_linewidth_percent_of_frequency": 5.5, "that_linewidth_without_four_phonon_scattering_percent": 1.8, "cubic_forces_at_classical_thermal_displacements_percent_of_harmonic": 22, "four_phonon_percent_of_heat_carrying_phonons_scattering": 38, "tunnelling_percent_of_conductivity": 51}, "ground_state": {"method": "r²SCAN", "program": "dft", "energy_above_hull_meV_per_atom": 0, "magnetic_order": "none"}, "notes_on_the_results": {"notes": ["The isotopes' scattering is by Tamura's formula, with each atom's density of modes from our own sum over 12,820 wavevectors, in place of phono3py's widths.", "The four-phonon rates are our own sum of the golden rule. Beside the quartic constants, their amplitude has the cubic ones in second order, which cancel much of the quartic term where stiff bonds swing. Here four-phonon scattering still gives much of the mean linewidth. Small errors in the fitted constants can spoil that cancellation, so the linewidth may be too high, and the conductivity too low.", "Resonances, which the three-phonon rates already count, are subtracted from the four-phonon ones, and a rate that then falls below zero is set to zero.", "The tunnelling is calculated without the isotopes' widths, since Tamura's formula overstates those in this crystal's very narrow bands.", "The conductivity may not be converged, since the mesh of phonons has only 343 wavevectors.", "The conductivity would be 55% higher without four-phonon scattering, and 1% lower in the relaxation-time approximation.", "Our own correction for the longest sound waves, which phono3py's mesh samples poorly, gives 8% of the conductivity.", "Tunnelling isn't calculated again for the mean values without four-phonon scattering, with one isotope of each element and in grains, but is held at 0.25 W/(m K).", "By the fitted force constants, the lowest optical mode at Γ is 93 cm⁻¹, with 100% of its kinetic energy on K; and the lowest mode of the waves that double the cell, at L, is 52 cm⁻¹, moving the atoms mostly across the wavevector, with 58% of its kinetic energy on B and 36% on K.", "At 600 K its phonons are strongly damped. Heat then also shifts their frequencies, which is left out, and can change the value by a third or more.", "A separate calculation of its harmonic spectrum, by frozen waves, found no imaginary mode at its own wavevectors."]}, "run_times": {"this_property": ["Drawing of randomly displaced supercells: 2 s on 4 vCPUs (AMD EPYC).", "r²SCAN single point, 50 runs: from 9 s (78 atoms, 9 k-points) to 26 s (130 atoms, 12 k-points) on 16 vCPUs (AMD EPYC), summing to 11 min.", "r²SCAN DFPT permittivity and Born charges with their ground state (26 atoms, 3×3×3 k-mesh, further k-points of its own for the field's response): 7 s on 16 vCPUs (AMD EPYC).", "phono3py and our own script, phonon Boltzmann transport with three-phonon scattering and randomly sampled four-phonon processes, after a fit of force constants to given forces (26 atoms, 343 three-phonon q-points): 26 min on 16 vCPUs (AMD EPYC).", "Together these used 10 vCPU-hours."]}}